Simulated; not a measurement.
{"formula": "Sc4SbAs2Se", "space_group": "P2/m", "property": "electric field gradients and quadrupole couplings", "method": {"name": "r²SCAN", "program": "dft", "known_error": "In our tests on 74 crystals, 83 quadrupole couplings of various elements lay typically 10% from the measured ones, and within 25% four times in five, though small ones can be far off."}, "notes": ["The gradients are for atoms at rest. Vzz is the tensor's principal value of largest size. A coupling is the size of eQVzz/h, for the isotope's tabulated quadrupole moment Q (Stone, IAEA, INDC(NDS)-0833, 2021). A site's number counts its element's sites in the structure's order.", "Spin–orbit coupling is left out, which can move the gradients at and beside Sb. In our tests it moved some heavy elements' by next to nothing, and Bi's in Bi₂Se₃ by over half."], "caution": "Some of these results are doubtful; see the notes after them.", "structure": {"cell": {"a": 6.829, "b": 3.932, "c": 6.855, "beta": 109.33}, "sites": [["Sc", "2m", 0.2477, 0, 0.7341], ["Sc", "2n", 0.2599, 0.5, 0.2677], ["Sb", "1a", 0, 0, 0], ["As", "1f", 0, 0.5, 0.5], ["As", "1g", 0.5, 0, 0.5], ["Se", "1e", 0.5, 0.5, 0]], "relaxed_in": "r²SCAN", "starting_structure": "a calculated one from the Alexandria database"}, "values": {"sites": {"Sc1": {"Vzz_1e21_V_per_m2": -1.67, "asymmetry": 0.13, "isotope": "45Sc", "quadrupole_coupling_size_MHz": 8.87, "highest_NQR_line_MHz": 1.9}, "Sc2": {"Vzz_1e21_V_per_m2": 1.72, "asymmetry": 0.02, "isotope": "45Sc", "quadrupole_coupling_size_MHz": 9.17, "highest_NQR_line_MHz": 1.96}, "Sb": {"Vzz_1e21_V_per_m2": 1.01, "asymmetry": 0.5, "isotope": "121Sb", "quadrupole_coupling_size_MHz": 13.3, "highest_NQR_line_MHz": 3.81}, "As1": {"Vzz_1e21_V_per_m2": -0.23, "asymmetry": 0.76, "Vzz_axis": "along b", "isotope": "75As", "quadrupole_coupling_size_MHz": 1.7, "highest_NQR_line_MHz": 0.931}, "As2": {"Vzz_1e21_V_per_m2": -0.39, "asymmetry": 0.49, "Vzz_axis": "at 48° to its shortest bond (to Sc)", "isotope": "75As", "quadrupole_coupling_size_MHz": 2.97, "highest_NQR_line_MHz": 1.54}, "Se": {"Vzz_1e21_V_per_m2": -1.67, "asymmetry": 0.75}}}, "ground_state": {"method": "r²SCAN", "program": "dft", "energy_above_hull_meV_per_atom": 22, "magnetic_order": "none"}, "notes_on_the_results": {"notes": ["At As1, a coarser mesh of k-points changes the gradient by 9%.", "At As2, a coarser mesh of k-points changes the gradient by 7%.", "By Löwdin's projections, As1's p orbital along the axis of Vzz holds 1.39 electrons, and the two across it 1.39 each on average; As2's p orbital along the axis of Vzz holds 1.39 electrons, and the two across it 1.40 each on average. These counts move charge from anions to cations, so they compare only between sites with like neighbours, and to about 0.03 electron. In our tests an imbalance of under 0.2 electron followed the gradient poorly.", "At Sc1, Sc2, Sb and Se, a coarser mesh of k-points may change the gradient by up to a quarter, or by 0.04 × 10²¹ V/m² where it is small."]}, "run_times": {"this_property": ["r²SCAN single point with electric field gradients, 2 runs (8 atoms): 23 s (1,024 k-points) and 30 s (2,304 k-points) on 16 vCPUs (AMD EPYC).", "r²SCAN single point (8 atoms, 540 k-points): 13 s on 16 vCPUs (AMD EPYC).", "Together these used 18 vCPU-minutes."]}}